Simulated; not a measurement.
{"formula": "SrRhBi3", "space_group": "Pmn2_1", "property": "electric field gradients and quadrupole couplings", "method": {"name": "r²SCAN+rVV10", "program": "dft", "known_error": "In our tests on 74 crystals, 83 quadrupole couplings of various elements lay typically 10% from the measured ones, and within 25% four times in five, though small ones can be far off."}, "notes": ["The gradients are for atoms at rest. Vzz is the tensor's principal value of largest size. A coupling is the size of eQVzz/h, for the isotope's tabulated quadrupole moment Q (Stone, IAEA, INDC(NDS)-0833, 2021, and for Bi arXiv:2503.19488). A site's number counts its element's sites in the structure's order. The gradients are calculated with harder PAW data than usual, which can change the gradients at elements other than Bi by about a tenth.", "Spin–orbit coupling is left out, which can move the gradients at and beside Bi. In our tests it moved some heavy elements' by next to nothing, and Bi's in Bi₂Se₃ by over half."], "caution": "Some of these results are doubtful; see the notes after them.", "values": {"sites": {"Sr": {"Vzz_1e21_V_per_m2": -4.38, "asymmetry": 0.49, "isotope": "87Sr", "quadrupole_coupling_size_MHz": 32.3, "highest_NQR_line_MHz": 5.28}, "Rh": {"Vzz_1e21_V_per_m2": -3.68, "asymmetry": 0.42}, "Bi1": {"Vzz_1e21_V_per_m2": 61.4, "asymmetry": 0.38, "Vzz_axis": "at 76° to its shortest bond (to Rh)", "isotope": "209Bi", "quadrupole_coupling_size_MHz": 627, "highest_NQR_line_MHz": 103}, "Bi2": {"Vzz_1e21_V_per_m2": 51.5, "asymmetry": 0.91, "Vzz_axis": "at 83° to its shortest bond (to Rh)", "isotope": "209Bi", "quadrupole_coupling_size_MHz": 526, "highest_NQR_line_MHz": 81.4}}}, "structure": {"cell": {"a": 7.043, "b": 6.314, "c": 6.438}, "sites": [["Sr", "2a", 0, 0.1461, 0], ["Rh", "2a", 0, 0.5962, 0.2483], ["Bi", "2a", 0, 0.8891, 0.545], ["Bi", "4b", 0.2461, 0.3318, 0.4445]], "relaxed_in": "r²SCAN+rVV10", "starting_structure": "a calculated one from the Alexandria database"}, "ground_state": {"method": "r²SCAN+rVV10", "program": "dft", "energy_above_hull_meV_per_atom": 85, "magnetic_order": "none"}, "notes_on_the_results": {"notes": ["By Löwdin's projections, Bi1's p orbital along the axis of Vzz holds 0.95 electrons, and the two across it 1.19 each on average; Bi2's p orbital along the axis of Vzz holds 0.96 electrons, and the two across it 1.12 each on average. These counts move charge from anions to cations, so they compare only between sites with like neighbours, and to about 0.03 electron. In our tests such counts followed large changes of a gradient, but not always those of about 10%.", "At Sr and Rh, a coarser mesh of k-points may change the gradient by up to a quarter, or by 0.04 × 10²¹ V/m² where it is small.", "Where the asymmetry is near 1, Vzz's sign and axis say little."]}, "run_times": {"this_property": ["r²SCAN+rVV10 single point with electric field gradients, 2 runs (10 atoms, 800 eV cutoff): 2.6 min (672 k-points) and 2.6 min (1,296 k-points) on 16 vCPUs (Intel Xeon).", "r²SCAN+rVV10 single point (10 atoms, 336 k-points): 19 s on 16 vCPUs (AMD EPYC).", "Together these used 88 vCPU-minutes."]}}